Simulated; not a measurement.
{"formula": "Na2PbPuTe4", "space_group": "P2/m", "property": "relaxed structure and formation energy", "method": {"name": "r²SCAN+rVV10", "program": "dft", "known_error": "On compounds of Pa to Cm in our tests, with or without rVV10, it missed over 50 measured formation enthalpies by 0.07 to 0.08 eV per atom and 147 volumes by 2.2% on average."}, "notes": ["A learned potential took the relaxation's first steps, and DFT finished it. No distortion of lower symmetry was looked for, except any that an order of spins or orbitals brings, so the crystal may be unstable against one.", "The values with spin–orbit coupling rest on a further run, with no atom moved and the spins started along c. All the others leave it out. With Pa to Cm we haven't tested the coupling's effect on the formation energy against measurement, and it can differ much between functionals and between programs.", "The hull is built from a list of measured and predicted phases of these elements, in the same method. Most of those were relaxed by a learned potential and then loosely by DFT, which in a few left the potential's cell as it was.", "In our tests the cohesive energies of Th to Cm missed by up to 1 eV per atom.", "Without spin–orbit coupling, which lowers free atoms of Tl, Pb, Bi and Po, the cohesive energy is too high.", "The density takes Pu's mass number as 244.", "A label such as Na1 counts that element's sites, in the structure's order.", "The formation energy is relative to bcc Na, fcc Pb, distorted δ-Pu (not its usual form, antiferromagnetic in r²SCAN+rVV10, unlike the real metal) and trigonal Te.", "Our list of phases has no other structure of this formula, so none was compared.", "A partly filled 5f shell has several states in r²SCAN, and a calculation can end in one that is up to 0.1 eV per atom above the lowest, with another gap and another ranking of the magnetic orders.", "The moments on plutonium are the spins alone, without the orbital moment, which opposes the spin and is usually as large or larger. The real moments on plutonium, and their order, may be quite different, or they may vanish. With five 5f electrons plutonium's real moment is about 1 μB at most, and with six it is zero, so a larger spin here doesn't mean a larger real moment.", "Plutonium has no stable isotope, so this crystal is radioactive.", "Its gap is called direct or indirect in the zone of the magnetic cell, which is twice as large as the crystal's primitive cell and folds its bands.", "Without spin–orbit coupling, the gap in r²SCAN+rVV10 of a compound of Pb, Bi or Po can be far wider than the real one, as it is in PbTe and Bi₂Te₃.", "r²SCAN+rVV10 can choose the wrong magnetic order, or give one to a crystal that really has none."], "structure": {"cell": {"a": 7.778, "b": 4.517, "c": 7.854, "beta": 109.3}, "sites": [["Na", "1a", 0, 0, 0], ["Na", "1f", 0, 0.5, 0.5], ["Pb", "1e", 0.5, 0.5, 0], ["Pu", "1g", 0.5, 0, 0.5], ["Te", "2m", 0.2596, 0, 0.7371], ["Te", "2n", 0.2639, 0.5, 0.2658]], "relaxed_in": "r²SCAN+rVV10", "before_relaxation": {"source": "a calculated one from the Alexandria database", "space_group": "P2/m", "cell": {"a": 7.893, "b": 4.543, "c": 7.933, "beta": 109.35}, "sites": [["Na", "1a", 0, 0, 0], ["Na", "1f", 0, 0.5, 0.5], ["Pb", "1e", 0.5, 0.5, 0], ["Pu", "1g", 0.5, 0, 0.5], ["Te", "2m", 0.2618, 0, 0.7359], ["Te", "2n", 0.2679, 0.5, 0.2682]]}}, "values": {"formation_energy_eV_per_atom": -0.989, "energy_above_hull_meV_per_atom": 29, "cohesive_energy_eV_per_atom": 3.37, "band_gap_eV": 0.13, "gap_is_direct": false, "least_direct_gap_eV": 0.27, "density_g_per_cm3": 6.42, "volume_Å3_per_atom": 32.55, "magnetic_order": "antiferromagnetic", "kind_of_order_is_decided_in_this_method": true, "net_moment_μB_per_formula_unit": 0.0, "formation_energy_with_spin_orbit_eV_per_atom": -0.967, "band_gap_with_spin_orbit_eV": 0.13, "dimensions_of_bonding": 3, "is_polar": false, "nearest_neighbours_Å": {"Pu–Te": 3.04, "Na–Te": 3.18, "Pb–Te": 3.2}, "neighbours": {"Na1": "6 Te (4 at 3.29 and 2 at 3.33 Å) [NaTe₆ octahedron, angles 87 to 93°]", "Na2": "6 Te (2 at 3.18 and 4 at 3.19 Å) [NaTe₆ octahedron, angles 86 to 94°]", "Pb": "6 Te (2 at 3.20 and 4 at 3.21 Å) [PbTe₆ octahedron, angles 85 to 95°]", "Pu": "6 Te (2 at 3.04 and 4 at 3.10 Å) [PuTe₆ octahedron, angles 87 to 93°]", "Te1": "1 Pu at 3.04 Å, 3 Na (2 at 3.19 and 1 at 3.33 Å) and 2 Pb at 3.21 Å", "Te2": "2 Pu at 3.10 Å, 3 Na (1 at 3.18 and 2 at 3.29 Å) and 1 Pb at 3.20 Å"}, "lowest_mixture_of_other_formulas": [{"formula": "NaPuTe2", "space_group": "R-3m", "share_of_atoms": 0.5, "formation_energy_eV_per_atom": -1.364, "structure_is_from": "Alexandria"}, {"formula": "PbTe", "space_group": "Fm-3m", "share_of_atoms": 0.25, "formation_energy_eV_per_atom": -0.489, "structure_is_from": "the Materials Project"}, {"formula": "Na2Te", "space_group": "Fm-3m", "share_of_atoms": 0.15, "formation_energy_eV_per_atom": -1.104, "structure_is_from": "the Materials Project"}, {"formula": "NaTe3", "space_group": "P-3c1", "share_of_atoms": 0.1, "formation_energy_eV_per_atom": -0.471, "structure_is_from": "the Materials Project"}], "energy_above_that_mixture_meV_per_atom": 29}, "notes_on_the_results": {"notes": ["Through its 6 Te, Na1 shares edges with 6 Na, 4 Pb and 2 Pu, and corners with 6 Pu. Through its 6 Te, Na2 shares edges with 6 Na, 2 Pb and 4 Pu, and corners with 6 Pb. Through its 6 Te, Pb shares edges with 6 Na, 2 Pb and 4 Pu, and corners with 6 Na. Through its 6 Te, Pu shares edges with 6 Na, 4 Pb and 2 Pu, and corners with 6 Na.", "Spin–orbit coupling changes the gap by at most a third, and on average narrows the direct gaps by under a third of the least one, so the bands are taken not to be inverted by it."]}, "run_times": {"relaxation_and_ground_state": ["The learned potential PET-OMat, first guess at the structure, which DFT may not use (8 atoms): 7 s on 4 vCPUs (AMD EPYC).", "r²SCAN+rVV10 single point (8 atoms, 32 k-points, spin-polarised): 88 s on 4 vCPUs (Intel Xeon).", "r²SCAN+rVV10 single point, 19 runs (spin-polarised): from 45 s (16 atoms, 105 k-points, light settings) to 10 min (8 atoms, 336 k-points) on 16 vCPUs, summing to 42 min.", "r²SCAN+rVV10 relaxation (8 atoms, 128 k-points, spin-polarised, 6 steps): 2.6 min on 16 vCPUs (Intel Xeon).", "r²SCAN+rVV10 single point with band energies, 4 runs (16 atoms, spin-polarised): from 2.6 min (30 k-points, bands at 12 k-points) to 4.3 min (189 k-points, bands at 49 k-points) on 16 vCPUs (Intel Xeon), summing to 15 min.", "r²SCAN+rVV10+SOC single point with band energies, 2 runs (16 atoms, 30 k-points): 7.4 min (bands at 12 k-points) and 32 min (with a search for the band edges over many further k-points) on 16 vCPUs (Intel Xeon).", "Together these used 26 vCPU-hours."]}}